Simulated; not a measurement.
{"formula": "La2ScNiRh2Sn3", "space_group": "Amm2", "property": "orbital make-up of the electronic states", "method": {"name": "r²SCAN, with Löwdin's projections of the states", "program": "our DFT code", "known_error": "In our tests on 61 crystals, our DFT code and VASP agreed within 0.05 eV on a centre and 1 point on a share nine times in ten, but another choice of orbitals often changes a share by 10 to 60% of itself, and typically moves a centre by 0.1 eV, or by 0.3 for an early metal's d and 0.7 for a metal's p."}, "notes": ["Our DFT code projects the states on free atoms' orbitals, made orthogonal by Löwdin's method, and our own script averages over energy, so counts and shares are approximate.", "A shell's centre is the mean energy of the middle 80% of its filled states, over all its element's atoms, and its marks are the means around their 10% and 90% points. Its count includes its share of the bonds, so a formally empty shell has one too.", "Energies are from the Fermi level, and states are counted down to −12 eV, or −17 for La 5d, Sc 3d, Sn 5s and Sn 5p. A shell may have gaps between its marks, so its centre is a mean and needn't be a level. Weight in a distant band can pull a mark far out, and the centre too.", "Densities of states are of both spins, and are converged to about 5%, except beside narrow peaks and in dips. Those at the Fermi level are averaged over about 0.1 eV, so beside a steep edge they take in its tail.", "The rest of the states lies in shells that aren't named, such as most elements' outer s, or in no orbital, as between the atoms. Most metals' empty p shells aren't projected on, so their neighbours' counts and shares take in part of that weight.", "The d shells of La and Sc are wide enough to take in part of the neighbours' states, so their weight in the filled states and at the Fermi level can be too high.", "The f shell of La is empty in the free atom, so its count is mixed in from other states, and its weight in the filled states and at the Fermi level depends much on the projection.", "These states are calculated without spin–orbit coupling, which would split Sn 5p."], "values": {"filled_shells": {"La 5d": {"electrons_per_atom": 2.3, "centre_eV": -2.4, "lower_mark_eV": -6.2, "upper_mark_eV": -0.4}, "La 4f": {"electrons_per_atom": 0.2, "centre_eV": -1.63, "lower_mark_eV": -3.6, "upper_mark_eV": -0.2}, "Sc 3d": {"electrons_per_atom": 1.7, "centre_eV": -1.93, "lower_mark_eV": -4.7, "upper_mark_eV": -0.2}, "Ni 3d": {"electrons_per_atom": 8.9, "centre_eV": -1.87, "lower_mark_eV": -2.9, "upper_mark_eV": -1.0}, "Rh 4d": {"electrons_per_atom": 8.4, "centre_eV": -2.21, "lower_mark_eV": -3.3, "upper_mark_eV": -1.1}, "Sn 5s": {"electrons_per_atom": 1.4, "centre_eV": -7.58, "lower_mark_eV": -9.6, "upper_mark_eV": -3.8}, "Sn 5p": {"electrons_per_atom": 2.8, "centre_eV": -2.77, "lower_mark_eV": -6.2, "upper_mark_eV": -0.5}}, "states_at_the_fermi_level_per_eV_per_atom": 0.58, "mean_states_per_eV_per_atom_in_ranges_from_the_fermi_level": {"−1.5 to 0 eV": 0.75, "−0.3 to 0 eV": 0.73, "0 to 0.3 eV": 0.41, "0 to 1.5 eV": 0.51}, "shares_at_the_fermi_level_percent": {"Sn 5p": 25, "La 5d": 23, "Rh 4d": 18, "Sc 3d": 13, "Ni 3d": 7, "La 4f": 3, "Sn 5s": 1, "the rest": 8}, "states_at_the_fermi_level_per_eV_per_atom_of_its_element": {"La 5d": 0.62, "La 4f": 0.08, "Sc 3d": 0.68, "Ni 3d": 0.38, "Rh 4d": 0.48, "Sn 5s": 0.025, "Sn 5p": 0.45}}, "structure": {"cell": {"a": 3.999, "b": 12.998, "c": 7.393}, "sites": [["La", "4d", 0, 0.2076, 0], ["Sc", "2a", 0, 0, 0.3833], ["Ni", "2a", 0, 0, 0.7757], ["Rh", "4e", 0.5, 0.1577, 0.2904], ["Sn", "2b", 0.5, 0, 0.0404], ["Sn", "4e", 0.5, 0.1172, 0.6594]], "relaxed_in": "r²SCAN", "starting_structure": "a calculated one from the Open Quantum Materials Database"}, "ground_state": {"method": "r²SCAN", "program": "our DFT code", "energy_above_hull_meV_per_atom": 71, "magnetic_order": "none"}, "notes_on_the_results": {"notes": ["Within 1.5 eV of the Fermi level the density of states, per eV and atom and averaged over about 0.1 eV, is highest (1.30) at the lower end of that range. Within 1.5 eV of the Fermi level it is lowest (0.31) at +0.50 eV."]}, "run_times": {"this_property": ["Our DFT code, r²SCAN single point with density of states (9 atoms, 324 k-points, 1,700-point k-mesh for the density of states): 50 s on 16 vCPUs (AMD EPYC)."]}}